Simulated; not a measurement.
{"formula": "InBO3", "space_group": "R-3c", "property": "point defect", "of": {"defect": "Ge on B's site"}, "method": {"name": "r²SCAN supercell at one k-point, searched from several starting structures in PBEsol, corrected for its size, and set against HSE06's band edges", "program": "VASP 6.6.1, with our DFT code for the band edges and the permittivity, and pydefect 0.10.1 for the correction", "known_error": "Twenty donors' levels were 0.15 eV from measured ones on average, but the seven deeper than 0.1 eV were 0.4 off and the worst 1.4; formation energies were 0.5 eV off for Schottky and Frenkel pairs, nearly all in halides, and a like calculation of neutral oxygen vacancies was 0.8 eV off."}, "notes": ["Charges from +1 to −1 were calculated, in a supercell of 80 atoms whose images lie 9.7 Å apart. There, at one mean-value k-point, away from Γ, VASP relaxed seven defect structures with PBEsol, and then, with r²SCAN, the best at each charge that the defect held. A relaxation stops, often at its first step in the second functional, once it is predicted to gain under 4 meV more in the first or 8 meV in the second, and that gain is counted. One that runs out of steps may have up to 50 meV left. The size correction (after Kumagai and Oba) uses a static permittivity of 9.3 to 9.5 by axis.", "The remaining notes are on the crystal's structure and ground state.", "The gap in r²SCAN is typically 20 to 30% too narrow, by our tests."], "caution": "Some of these results are doubtful; see the notes after them.", "values": {"host_band_gap_eV": 4.7, "stable_charges": null, "transition_levels": [{"charges": "+1/0", "above_valence_band_eV": null, "below_conduction_band_eV": null}, {"charges": "0/-1", "above_valence_band_eV": null, "below_conduction_band_eV": null}], "formation_energy_with_fermi_level_at_valence_band_top_eV": {"+1": -1.48, "0": null, "-1": 6.51}, "formation_energy_with_fermi_level_in_mid_gap_eV": 0.87, "growth_for_these_energies": {"favours_the_defect": "most", "chemical_potentials_from_elements_at_0_K_eV": {"Ge": 0.0, "B": -2.69}, "in_equilibrium_with": ["elemental Ge", "solid In₂O₃ from the Materials Project", "solid In₂Ge₂O₇ from the Materials Project"]}, "unpaired_electrons": {"+1": 0, "0": 1, "-1": 0}}, "structure": {"cell": {"a": 4.841, "c": 15.511}, "sites": [["In", "6b", 0, 0, 0], ["B", "6a", 0, 0, 0.25], ["O", "18e", 0.2844, 0, 0.25]], "relaxed_in": "r²SCAN", "starting_structure": "a measured one from the Crystallography Open Database"}, "ground_state": {"method": "r²SCAN", "program": "our DFT code", "energy_above_hull_meV_per_atom": 0, "magnetic_order": "none"}, "notes_on_the_results": {"notes": ["Aligned by the mean electrostatic potential, HSE06's valence-band top lies 0.83 eV below r²SCAN's, and its conduction-band bottom 0.26 eV above r²SCAN's, whose gap is 3.61 eV with the supercell's settings. Unless it is said below, a deep level stays put while those edges move, so its depth changes by that edge's shift.", "The charges' crossing (+1/−1) lies 4.00 eV above the valence-band top.", "At a charge of +1, it has 3 O at 1.77 Å, where B had 3 O at 1.38 Å, and lies 0.9 Å off the site. At a charge of −1, it has 3 O at 1.84 Å, where B had 3 O at 1.38 Å, and lies 0.7 Å off the site. At a charge of 0 the defect has the localised electron. 38% of its orbital is on one Ge, with 49% in all on six O nearby. The Ge's 6 bonds to O, of 1.77 to 2.19 Å, lengthen by between 0.01 and 0.46 Å. The Ge moves 0.27 Å relative to those neighbours.", "The following capture's numbers are only for information, and aren't settled, since the energy of one of its two charges isn't. At a charge of 0 the defect can capture a hole from the valence-band top, which frees 3.37 eV. The atoms then move, by 4.2 amu^½ Å in mass-weighted distance, and give 1.56 eV to phonons, so the emission peaks at 1.81 eV. Of that relaxation, 0.39 eV is the correction for the cell's size, mostly for the ions' polarisation beyond it. The motion and its forces are only those within the cell. By the forces that set off that motion, the phonons' mean energy is 59 meV, and so the Huang–Rhys factor is 27. That makes the band 0.71 eV wide at half its height in the cold, and 0.79 eV at 300 K. The two states' parabolas cross 0.52 eV up, which is the classical barrier to capture without light. Any error in HSE06's gap passes into these energies.", "At a charge of 0 the electron is loosely trapped. In our tests such ones came out up to 1.1 eV deeper than in HSE06, so that charge's energy and levels aren't settled.", "These numbers aren't settled, and are only for information. The charges that came out stable are +1, 0 and −1. With the Fermi level at the valence-band top, the formation energy came out at 1.89 eV at a charge of 0. A localised carrier's energy is from an orbital of the distorted cell without it, and moves with its band edge from r²SCAN to HSE06. Counted from the valence-band top, the runs put the level (+1/0) at 3.37 eV and the level (0/−1) at 4.62 eV.", "O₂ is taken as no richer than at 1000 K and 1 bar, and all else is at 0 K. With the Fermi level less than 1.48 eV above the valence-band top its energy is below zero, so it would form until it had pushed the Fermi level back.", "Only the nearest neighbours are listed, so longer bonds may be left out. HSE06 often makes so wide a gap too narrow, by a few tenths of an eV or, in the widest, by over 2 eV, so levels may lie further from one edge or both than is given, and one just inside the true gap may be missed. The edges' error also passes into the formation energies of charged states, and of those with a shallow or localised carrier."]}, "run_times": {"this_property": ["Our DFT code, r²SCAN single point (10 atoms, 108 k-points): 4 s on 4 vCPUs (AMD EPYC 9R45).", "Our DFT code, HSE06 single point (10 atoms, 4×4×4 k-mesh): 5 s on 16 vCPUs (AMD EPYC).", "Our DFT code, r²SCAN single point with band energies (10 atoms, 196 k-points, bands at 4 k-points): 6 s on 4 vCPUs (Intel Xeon 6975P-C).", "Our DFT code, r²SCAN DFPT Γ-point phonons, permittivity and Born charges with their ground state (10 atoms, 108 k-points, further k-points of its own for the field's response): 21 s on 4 vCPUs (Intel Xeon 6975P-C).", "pydefect, finite-size charge corrections, 9 runs: 2 to 3 s each on 4 vCPUs, summing to 21 s.", "Its runs, timed or not, include those on the perfect crystal, and any on an element, but not those behind its hull of competing phases."]}}